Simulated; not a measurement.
{"formula": "FrAuI2Cl", "space_group": "I4/mmm", "property": "Mössbauer parameters", "of": {"nucleus": "197Au"}, "method": {"name": "r²SCAN+rVV10", "program": "dft", "known_error": "Those of linear gold(I) were 11 to 38% too small, and those of square-planar gold(III) up to 1.9 mm/s off, most of all where the measured one is near zero."}, "notes": ["Spin–orbit coupling is left out, which can move the gradients at and beside Au and I. In our tests it moved some heavy elements' by next to nothing, and Bi's in Bi₂Se₃ by over half.", "The remaining notes are on the crystal's structure and ground state.", "Nearly all the compounds of Fr from which the hull is built are copies of like elements' compounds, so a missing competing phase is likelier than usual."], "caution": "The crystal's structure or ground state is in some doubt; see the notes after the results.", "values": {"sites": {"Au1": {"isomer_shift_mm_per_s": null, "quadrupole_splitting_mm_per_s": 1.08, "Vzz_1e21_V_per_m2": 10.2, "asymmetry": 0, "Vzz_axis": "along c"}, "Au2": {"isomer_shift_mm_per_s": null, "quadrupole_splitting_mm_per_s": -3.5, "Vzz_1e21_V_per_m2": -33.0, "asymmetry": 0, "Vzz_axis": "along c (towards a neighbouring Cl)"}}}, "structure": {"cell": {"a": 8.173, "c": 11.242}, "sites": [["Fr", "4d", 0, 0.5, 0.25], ["Au", "2a", 0, 0, 0], ["Au", "2b", 0, 0, 0.5], ["I", "8h", 0.2315, 0.2315, 0], ["Cl", "4e", 0, 0, 0.2935]], "relaxed_in": "r²SCAN+rVV10", "starting_structure": "a guess, made by putting other elements into another crystal's structure, with its cell estimated from like compounds, by learned potentials and a fit to DFT's volumes"}, "ground_state": {"method": "r²SCAN+rVV10", "program": "dft", "energy_above_hull_meV_per_atom": 7, "magnetic_order": "none"}, "notes_on_the_results": {"notes": ["The parameters are for atoms at rest. Velocities are for the γ ray of 77.3 keV. The splitting has the sign of eQVzz, for the ground level's tabulated quadrupole moment Q of +547 mb (Stone, IAEA, INDC(NDS)-0833, 2021). A site's number counts its element's sites in the structure's order.", "At Au1 the isomer shift comes out as +0.57 mm/s.", "At Au2 the isomer shift comes out as +0.15 mm/s.", "By Löwdin's projections in the DFT code, Au1's d orbitals hold 9.56 electrons, and dxy + dx²−y² − (dxz + dyz)/2 − dz² is −0.33, with z along the axis of Vzz; Au2's d orbitals hold 9.59 electrons, and dxy + dx²−y² − (dxz + dyz)/2 − dz² is +0.25, with z along the axis of Vzz. These counts move charge from anions to cations, so they compare only between sites with like neighbours, and to about 0.03 electron. A positive imbalance makes Vzz more positive, but uneven p orbitals, which aren't counted, often outweigh it.", "The isomer shift is against a source in Pt, from the density at the nucleus by a straight line that is fitted to the measured shifts of 12 sites. It misses those by nearly a fifth of their range, so the shift isn't given as a value.", "The remaining notes are on the crystal's structure and ground state.", "In our tests on compounds of Rh, Ir, Pd, Pt or Au with oxygen or a halogen, so narrow a gap in r²SCAN+rVV10 was typically 45 to 65% narrower than HSE06's, which may itself be too wide."]}, "run_times": {"this_property": ["r²SCAN+rVV10 single point with electric field gradients (10 atoms, 5×5×5 k-mesh): 26 s on 4 vCPUs (Intel Xeon).", "r²SCAN+rVV10 single point (10 atoms, 5×5×5 k-mesh): 76 s on 4 vCPUs (Intel Xeon).", "Together these used 6.8 vCPU-minutes."]}}